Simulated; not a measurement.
{"formula": "SrAuF6", "space_group": "P-1", "property": "Mössbauer parameters", "of": {"nucleus": "197Au"}, "method": {"name": "r²SCAN", "program": "dft", "known_error": "Those of linear gold(I) were 11 to 38% too small, and those of square-planar gold(III) up to 1.9 mm/s off, most of all where the measured one is near zero. These runs use the DFT code's usual PAW data, as the ground state did."}, "notes": ["The hyperfine field rests on the calculated magnetic order, leaves out its orbital and dipolar parts, which can be as large, and isn't given as a value. It has hardly been tested at this nucleus, and may be several times off.", "Spin–orbit coupling is left out, which can move the gradients at and beside Au. In our tests it moved some heavy elements' by next to nothing, and Bi's in Bi₂Se₃ by over half.", "The gradients are those of the magnetic state, whose order, uneven filling of the orbitals or slight distortion can give a site a gradient or an asymmetry that the structure's symmetry forbids.", "The remaining notes are on the crystal's structure and ground state.", "r²SCAN can choose the wrong magnetic order, or give one to a crystal that really has none."], "caution": "The crystal's structure or ground state is in some doubt; see the notes after the results.", "values": {"sites": {"Au": {"isomer_shift_mm_per_s": null, "quadrupole_splitting_mm_per_s": -2.38, "Vzz_1e21_V_per_m2": -22.3, "asymmetry": 0.19, "Vzz_axis": "towards a neighbouring F", "contact_hyperfine_field_T": null}}}, "structure": {"cell": {"a": 4.471, "b": 4.907, "c": 6.111, "alpha": 99.79, "beta": 126.61, "gamma": 83.1}, "sites": [["Sr", "1a", 0, 0, 0], ["Au", "1g", 0, 0.5, 0.5], ["F", "2i", 0.1181, 0.5644, 0.2558], ["F", "2i", 0.2821, 0.1549, 0.5413], ["F", "2i", 0.4177, 0.7561, 0.8645]], "relaxed_in": "r²SCAN", "starting_structure": "a calculated one from the Alexandria database"}, "ground_state": {"method": "r²SCAN", "program": "dft", "energy_above_hull_meV_per_atom": 26, "magnetic_order": "antiferromagnetic"}, "notes_on_the_results": {"notes": ["The parameters are for atoms at rest. Velocities are for the γ ray of 77.3 keV. The splitting has the sign of eQVzz, for the ground level's tabulated quadrupole moment Q of +547 mb (Stone, IAEA, INDC(NDS)-0833, 2021).", "At Au the isomer shift comes out as −1.25 mm/s.", "At Au the calculation gives a contact hyperfine field of size 33.7 T.", "By Löwdin's projections in the DFT code, Au's d orbitals hold 8.54 electrons, and dxy + dx²−y² − (dxz + dyz)/2 − dz² is −0.48, with z along the axis of Vzz. These counts move charge from anions to cations, so they compare only between sites with like neighbours, and to about 0.03 electron. A positive imbalance makes Vzz more positive, but uneven p orbitals, which aren't counted, often outweigh it.", "The isomer shift is against a source in Pt, from the density at the nucleus by a straight line that is fitted to the measured shifts of 12 sites. It misses those by nearly a fifth of their range, so the shift isn't given as a value.", "The remaining notes are on the crystal's structure and ground state.", "The crystal's relaxation moved far from the starting structure.", "Without a U, the gap in r²SCAN of a compound with moments on an open d shell can be several times too narrow."]}, "run_times": {"this_property": ["r²SCAN single point with electric field gradients (16 atoms, 192 k-points, spin-polarised): 41 s on 16 vCPUs (Intel Xeon).", "r²SCAN single point (16 atoms, 192 k-points, spin-polarised): 27 s on 16 vCPUs (AMD EPYC).", "Together these used 18 vCPU-minutes."]}}